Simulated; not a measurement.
{"formula": "LiLaTiO4", "space_group": "P4/nmm", "property": "relaxed structure and formation energy", "method": {"name": "r²SCAN", "program": "dft", "known_error": "On oxides and halides in our tests, it missed measured formation enthalpies by 0.07 eV per atom and volumes by 1% on average. Its competing phases and elements may have used any of our builds. Put on one zero, their energies agreed within 0.13 meV per atom in nine of ten, but about one magnetic run in fifty ended in another state."}, "notes": ["A learned potential took the relaxation's first steps, and DFT finished it. No distortion of lower symmetry was looked for, except any that an order of spins or orbitals brings, so the crystal may be unstable against one.", "The hull is built from a list of measured and predicted phases of these elements, in the same method. Most of those were relaxed by a learned potential and then loosely by DFT, which in a few left the potential's cell as it was.", "In our tests the cohesive energies of 22 transition metals missed by 0.4 eV per atom on average, and a compound carries its elements' errors in proportion.", "A label such as O1 counts that element's sites, in the structure's order.", "The formation energy is relative to bcc Li, double hcp La, ω-Ti (lower in r²SCAN than its usual form) and O₂ molecules.", "Our list of phases has no other structure of this formula, so none was compared.", "The gap in r²SCAN is typically 20 to 30% too narrow, by our tests."], "values": {"formation_energy_eV_per_atom": -3.312, "energy_above_hull_meV_per_atom": 23, "cohesive_energy_eV_per_atom": 6.39, "band_gap_eV": 2.84, "gap_is_direct": false, "least_direct_gap_eV": 2.94, "density_g_per_cm3": 4.98, "volume_Å3_per_atom": 12.26, "magnetic_order": "none", "dimensions_of_bonding": 3, "is_polar": false, "nearest_neighbours_Å": {"Ti–O": 1.77, "Li–O": 2.0, "La–O": 2.39}, "neighbours": {"Li": "4 O at 2.00 Å [LiO₄, with angles of 97 and 138°]", "La": "9 O (1 at 2.39, 4 at 2.53 and 4 at 2.70 Å)", "Ti": "6 O (1 at 1.77, 4 at 1.93 and 1 at 2.69 Å) [TiO₅ square pyramid]", "O1": "5 La (1 at 2.39 and 4 at 2.70 Å) and 1 Ti at 2.69 Å", "O2": "1 Ti at 1.77 Å and 4 Li at 2.00 Å", "O3": "2 Ti at 1.93 Å (151° apart) and 2 La at 2.53 Å"}, "shortest_distances_of_other_pairs_Å": {"Li–Li": 2.65, "Li–Ti": 3.12, "La–Ti": 3.43, "La–La": 3.75, "Ti–Ti": 3.75}, "lowest_mixture_of_other_formulas": [{"formula": "LiLa3Ti2O9", "space_group": "P2_1/c", "share_of_atoms": 0.714, "formation_energy_eV_per_atom": -3.52, "structure_is_from": "the Materials Project"}, {"formula": "Li2TiO3", "space_group": "C2/c", "share_of_atoms": 0.286, "formation_energy_eV_per_atom": -2.871, "structure_is_from": "the Materials Project"}], "energy_above_that_mixture_meV_per_atom": 23}, "measured": ["Measured at an unlisted temperature: a = 3.772 Å and c = 12.083 Å (Toda et al., Journal of the Ceramic Society of Japan 104, 140, 1996; COD 1544429). The relaxed volume is 0.1% smaller. In the measured cell, the relaxed fractional coordinates put every atom within 0.07 Å of its measured place.", "Measured: volume 12.28 Å³/atom (diffraction)."], "structure": {"origin_choice": 2, "cell": {"a": 3.746, "c": 12.233}, "sites": [["Li", "2a", 0.75, 0.25, 0], ["La", "2c", 0.25, 0.25, 0.3816], ["Ti", "2c", 0.25, 0.25, 0.7965], ["O", "2c", 0.25, 0.25, 0.5768], ["O", "2c", 0.25, 0.25, 0.9416], ["O", "4f", 0.75, 0.25, 0.2428]], "relaxed_in": "r²SCAN", "before_relaxation": {"source": "a measured one from the Crystallography Open Database", "space_group": "P4/nmm", "origin_choice": 2, "cell": {"a": 3.772, "c": 12.083}, "sites": [["Li", "2a", 0.75, 0.25, 0], ["La", "2c", 0.25, 0.25, 0.3802], ["Ti", "2c", 0.25, 0.25, 0.795], ["O", "2c", 0.25, 0.25, 0.582], ["O", "2c", 0.25, 0.25, 0.941], ["O", "4f", 0.75, 0.25, 0.243]]}}, "notes_on_the_results": {"notes": ["Through its 4 O, Li shares edges with 4 Li, and corners with 4 Li (Li–O–Li 138°) and 4 Ti. Through its 9 O, La shares faces with 4 La and 4 Ti, edges with 4 La, and corners with 4 La and 1 Ti. Through its 6 O, Ti shares faces with 4 La, and corners with 4 Li, 1 La and 4 Ti (Ti–O–Ti 151°).", "The relaxed crystal is itself among the listed phases, one from the Materials Project, and the Materials Project or the COD lists a sample in its space group.", "No moments survive from a start with parallel spins.", "The band gap is indirect, from a point near k = (0.16, 0, 0) to Γ. At their nearest, the two edges' k-points lie 0.26 Å⁻¹ apart. The least direct gap lies at Γ. Here k is in the reciprocal axes of the conventional cell."]}, "run_times": {"relaxation_and_ground_state": ["r²SCAN single point, 2 runs (14 atoms): 10 s (200 k-points) and 13 s (50 k-points, spin-polarised) on 4 vCPUs (AMD EPYC).", "r²SCAN relaxation (14 atoms, 50 k-points, 7 steps): 17 s on 4 vCPUs (AMD EPYC).", "r²SCAN single point with band energies, 2 runs (14 atoms, 50 k-points): 8 s (bands at 13 k-points) and 10 s (bands at 45 k-points) on 4 vCPUs (AMD EPYC).", "Together these used 3.9 vCPU-minutes."]}}